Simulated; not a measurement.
{"formula": "Sr2Ni3GaGe4", "space_group": "P-4m2", "property": "optical response and colour of a metal", "method": {"name": "r²SCAN", "program": "dft", "known_error": "In our tests on 21 metals, its reflectance near 633 nm missed the measured one by 4 percentage points in the median, but by 19 to 28 in copper, TiN and AuAl₂, and in an earlier test by 38 in VN."}, "notes": ["The spectrum is that of independent particles, without local fields or spin–orbit coupling. The free electrons' damping isn't calculated, but taken as 0.1 eV. The transitions between bands are smeared by 0.1 eV, and their lifetimes, which would smooth peaks and dips, are left out.", "A reflectance is a flat surface's at normal incidence, and the colour is that of its mirror reflection in daylight. They and ε are means over polarisations. The film is free-standing and has that mean ε, and the sunlight is AM1.5G. The sphere is far smaller than the wavelength, and a value for a range is a mean over photon energy. The dip is the lowest clear local minimum from 390 to 750 nm, and its place is only rough.", "The lowest plasmon is taken as the first energy at which ε₁ rises through zero with an ε₂ under 2, or under 5 if that zero is sharp. The strongest peak of energy loss can lie far higher. Over 8 eV ε₁ often grazes zero, so the plasmon can be many eV wide, and another zero could have counted. Its energy hasn't been tested against measurement."], "structure": {"cell": {"a": 4.192, "c": 10.161}, "sites": [["Sr", "2g", 0, 0.5, 0.2557], ["Ni", "1a", 0, 0, 0], ["Ni", "2g", 0, 0.5, 0.6168], ["Ga", "1b", 0.5, 0.5, 0], ["Ge", "1c", 0.5, 0.5, 0.5], ["Ge", "1d", 0, 0, 0.5], ["Ge", "2g", 0, 0.5, 0.8574]], "relaxed_in": "r²SCAN", "starting_structure": "a calculated one from the Alexandria database"}, "values": {"unscreened_plasma_energy_of_free_electrons_eV": 4.58, "least_unscreened_plasma_energy_over_polarisations_eV": 3.32, "polarisation_of_plasmon_and_onset": "across c", "lowest_plasmon_eV": 14.4, "interband_onset_eV": null, "reflectance_percent": {"450 nm": 36, "550 nm": 48, "633 nm": 56, "650 nm": 55}, "permittivity_at_633_nm": {"ε1": -4.5, "ε2": 15}, "dip_in_reflectance": {"wavelength_nm": 420, "reflectance_percent": 35}, "interband_ε2": {"0.5 eV": 71, "0.75 eV": 37, "1 eV": 33, "1.25 eV": 19, "1.5 eV": 14, "2 eV": 13, "3 eV": 9.1, "5 eV": 7.7}, "plasmonic_quality_−ε1/ε2_at_633_nm": 0.31, "colour_CIELAB": {"L*": 75, "a*": 3, "b*": 13, "C*": 14}, "sunlight_absorbed_by_an_opaque_piece_percent": 42, "daylight_through_a_10_nm_film_percent": 39, "width_of_hyperbolic_range_eV": 0.0, "absorption_of_a_small_sphere_in_water_um2_per_um3": {"400 to 700 nm": 22, "700 to 1350 nm": 7.2}, "mean_interband_ε2_from_800_to_2500_nm": 31}, "ground_state": {"method": "r²SCAN", "program": "dft", "energy_above_hull_meV_per_atom": 47, "magnetic_order": "none"}, "notes_on_the_results": {"notes": ["The free electrons' plasma energy is 4.58 eV (5.1 across c and 3.3 along c). The plasmon is given for light polarised across c, where the crystal conducts best. That polarisation's ε₁ first rises through zero at 2.70 eV, but with an ε₂ of 8.4 that is too damped to count as a plasmon. The lowest zero that is sharp, or has little loss, is the plasmon at 14.40 eV.", "Up to 8 eV, the mean ε₂ of the transitions between bands has a local peak of 12 at 4.1 eV. For light polarised across c, the ε₂ of the transitions between bands is already over 1 at 0.3 eV, the lowest energy that is looked at, so no onset is given. A clear window, in which it stays under 1 just above the plasmon, is looked for only where the plasmon lies under 5 eV.", "At 633 nm, depending on the polarisation, it reflects 57% across c and 53% along c, a contrast of 5 points by the unrounded values.", "The absorption of a small sphere of it in water has no strong, clear peak between 0.5 and 5 eV, but rises to 62 μm² per μm³ by 5 eV. The sphere's plasmon needs ε₁ near −3.5 and a small ε₂.", "From 4.74 eV to 5.75 eV, ε₁ is negative for one polarisation and positive for another, and that is the widest of several such stretches. But to count as hyperbolic it has to be larger in size than ε₂ in both, and no such range is 0.05 eV wide. Within that stretch it comes nearest at 5.26 eV, where ε is −1.5 + 7.8i across c and 1.3 + 6.8i along c."]}, "run_times": {"this_property": ["r²SCAN single point with independent-particle optics (10 atoms, 384 k-points, 192-point k-mesh for the optics, 152 bands, k·p interpolation between the k-points): 1.9 min on 4 vCPUs (AMD EPYC)."]}}